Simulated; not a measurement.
{"formula": "CuSCN", "space_group": "R3m", "property": "point defect", "of": {"defect": "interstitial S"}, "method": {"name": "r²SCAN supercell at one k-point, searched from several starting structures in PBEsol, corrected for its size, and set against HSE06's band edges", "program": "VASP 6.6.1, with our DFT code for the band edges and the permittivity, and pydefect 0.10.1 for the correction", "known_error": "This sort of defect wasn't checked systematically, but donors' levels deeper than 0.1 eV were 0.4 eV from measured ones on average, and anion vacancies' 0.6 eV; formation energies were 0.5 eV off for Schottky and Frenkel pairs, nearly all in halides, and a like calculation of neutral oxygen vacancies was 0.8 eV off."}, "notes": ["Charges from +2 to −2 were calculated, in a supercell of 48 atoms whose images lie 9.6 Å apart. There, at one mean-value k-point, away from Γ, VASP relaxed 25 defect structures with PBEsol, and then, with r²SCAN, the best at each charge that the defect held. A relaxation stops, often at its first step in the second functional, once it is predicted to gain under 4 meV more in the first or 8 meV in the second, and that gain is counted. One that runs out of steps may have up to 50 meV left. The size correction (after Kumagai and Oba) uses a static permittivity of 4.8 to 6.4 by axis.", "The remaining notes are on the crystal's structure and ground state.", "r²SCAN puts Cu's and Ag's filled d levels too high, so such a compound's gap is typically 0.6 to 1.1 eV too narrow, and can close."], "caution": "Some of these results are doubtful; see the notes after them.", "structure": {"cell": {"a": 3.788, "c": 16.377}, "sites": [["Cu", "3a", 0, 0, 0], ["C", "3a", 0, 0, 0.1862], ["N", "3a", 0, 0, 0.115], ["S", "3a", 0, 0, 0.2876]], "relaxed_in": "r²SCAN", "starting_structure": "a calculated one from the Materials Project"}, "values": {"host_band_gap_eV": 3.42, "stable_charges": [0, -1, -2], "transition_levels": [{"charges": "0/-1", "above_valence_band_eV": 1.25, "below_conduction_band_eV": 2.17}, {"charges": "-1/-2", "above_valence_band_eV": 2.12, "below_conduction_band_eV": 1.3}], "formation_energy_with_fermi_level_at_valence_band_top_eV": {"0": 1.82, "-1": 3.06, "-2": 5.18}, "formation_energy_with_fermi_level_in_mid_gap_eV": 1.35, "growth_for_these_energies": {"chemical_potentials_from_elements_at_0_K_eV": {"S": 0.0}, "in_equilibrium_with": ["the phases into which the crystal would decompose, in its place", "elemental S"]}, "opposite_growth": {"chemical_potentials_from_elements_at_0_K_eV": {"S": -0.42}, "in_equilibrium_with": ["the phases into which the crystal would decompose, in its place", "solid CuS from our own calculations", "solid Cu₃S₂ (structure by analogy)"], "adds_to_formation_energy_eV": 0.42}, "unpaired_electrons": {"0": 0, "-1": 1, "-2": 0}, "capture_of_a_carrier": {"charge_before": -2, "captures": "hole", "zero_phonon_line_eV": 2.12, "relaxation_energy_eV": 0.33, "mean_phonon_energy_meV": 30, "huang_rhys_factor": null, "classical_barrier_to_nonradiative_capture_eV": 2.43, "emission_peak_if_radiative_eV": 1.79, "emission_width_at_300_K_eV": 0.32}}, "ground_state": {"method": "r²SCAN", "program": "our DFT code", "energy_above_hull_meV_per_atom": 286, "magnetic_order": "none"}, "notes_on_the_results": {"notes": ["Aligned by the mean electrostatic potential, HSE06's valence-band top lies 0.64 eV below r²SCAN's, and its conduction-band bottom 0.37 eV above r²SCAN's, whose gap is 2.41 eV with the supercell's settings. Unless it is said below, a deep level stays put while those edges move, so its depth changes by that edge's shift.", "No positive state was found to be stable in the gap (though the crossing (+1/0) lies only 0.14 eV inside the valence band).", "At a charge of −2, it has 3 Cu at 2.24 Å, and 3 N atoms have moved 0.8 to 0.9 Å away from it. At a charge of −1, with one unpaired electron and 63% of the atoms' spin on two Cu and one S, it has 3 Cu at 2.25 Å, and one Cu atom has moved 1.1 Å towards it. At a charge of 0, it has 1 C at 1.65 Å and 1 Cu at 2.25 Å, and one S atom has moved 1.0 Å away from it.", "By these energies the crystal can't form from N₂ at 1000 K and 1 bar (−1.03 eV for N), so, of the growths that its competing phases allow, the one that needs the least of that gas is taken, whether or not it is the best. These energies put the crystal 282 meV per atom above its competing phases of other formulas, so it is taken as level with them, which narrows the chemical potentials' range or fixes them.", "At a charge of −2 the defect can capture a hole from the valence-band top, which frees 2.12 eV. The atoms then move, by 9.4 amu^½ Å in mass-weighted distance, and give 0.33 eV to phonons, so the emission peaks at 1.79 eV. Of that relaxation, 0.02 eV is the correction for the cell's size, mostly for the ions' polarisation beyond it. The motion and its forces are only those within the cell. By the forces that set off that motion, the phonons' mean energy is 30 meV, and so the Huang–Rhys factor is 11. That makes the band 0.24 eV wide at half its height in the cold, and 0.32 eV at 300 K. The two states' parabolas cross 2.4 eV up, which is the classical barrier to capture without light. Any error in HSE06's gap passes into these energies. Stiff modes rule the phonons' mean energy, and far softer ones the atoms' motion, so that Huang–Rhys factor can't be trusted. In our tests in GaN, this method's emission peaks were 0.15 to 0.9 eV too low.", "At a charge of −1 and −2 at least one starting structure didn't settle, or rearranged the whole cell, and is left out.", "These numbers aren't settled, and are only for information. With the Fermi level at the valence-band top, the formation energy came out at 3.80 eV at a charge of +2 and 1.96 eV at +1.", "With the Fermi level less than 0.83 eV below the conduction-band bottom its energy is below zero, so it would form until it had pushed the Fermi level back. No growth is in equilibrium with so unstable a crystal. Its own atoms' chemical potentials are on average 0.28 eV higher than those that are used, and one element's may be many times that, which would shift the formation energies, but not the levels.", "Each charge's spin was chosen at a k-point that splits degenerate levels, and in PBEsol unless another came close there, so a higher one may be the true one. Only its likeliest places were calculated, so a lower one may have been missed. Only the nearest neighbours are listed, so longer bonds may be left out. HSE06 often makes so wide a gap too narrow, by a few tenths of an eV or, in the widest, by over 2 eV, so levels may lie further from one edge or both than is given, and one just inside the true gap may be missed. The edges' error also passes into the formation energies of charged states, and of those with a shallow or localised carrier."]}, "run_times": {"this_property": ["Our DFT code, r²SCAN single point (4 atoms, 196 k-points): 5 s on 4 vCPUs (Intel Xeon Platinum 8259CL).", "Our DFT code, HSE06 single point with band energies (4 atoms, 196 k-points, bands at 1 k-point): 9 s on 16 vCPUs (AMD EPYC).", "Our DFT code, r²SCAN single point with band energies (4 atoms, 320 k-points, bands at 4 k-points): 3 s on 4 vCPUs (Intel Xeon 6975P-C).", "Our DFT code, r²SCAN DFPT Γ-point phonons, permittivity and Born charges with their ground state (4 atoms, 196 k-points, further k-points of its own for the field's response): 38 s on 4 vCPUs (Intel Xeon Platinum 8259CL).", "pydefect, finite-size charge corrections, 31 runs: 2 to 4 s each on 4 vCPUs, summing to 73 s.", "Its runs, timed or not, include those on the perfect crystal, and any on an element, but not those behind its hull of competing phases."]}}